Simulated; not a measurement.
{"material": "amorphous Sb₂₈Se₅₂Te₂₀", "nominal_atomic_percent": {"Sb": 28.0, "Se": 52.0, "Te": 20.0}, "how_its_cells_were_made": "A learned potential (a NEP) cooled 6 melts of about 100 atoms (starting temperature 1200 K) at 0.7 K/ps, under 0.3 GPa, and another, PET-MAD, annealed them. VASP, in r²SCAN+rVV10 without spin, then relaxed each glass's atoms and volume at 0 K. The melts were cooled under a load, which was chosen to bring six trial glasses near their measured densities. So fast a quench leaves more disorder than a real glass has, and the composition may really crystallise or unmix.", "cell": "Number 2 of 6. One cell's values scatter about the glass's.", "atoms_in_the_cell": {"Sb": 28, "Se": 52, "Te": 20}, "structure": {"method": "A learned potential's quench, last relaxed in r²SCAN+rVV10 by our DFT code.", "cubic_cell_side_angstrom": 14.645, "positions_angstrom": {"Sb": [[10.1, 11.31, 13.5], [8.77, 0.64, 11.01], [9.09, 5.27, 5.56], [11.81, 9.12, 10.08], [12.54, 2.83, 12.31], [11.51, 5.78, 0.7], [5.62, 10.72, 5.11], [7.72, 6.17, 9.25], [9.75, 1.39, 3.46], [14.64, 3.86, 1.53], [1.29, 0.37, 8.47], [2.76, 9.26, 14.01], [2.55, 4.09, 4.3], [4.1, 5.04, 12.39], [10.55, 2.97, 8.68], [12.96, 12.63, 8.56], [0.5, 14.4, 0.23], [14.17, 11.04, 12.77], [13.71, 8.45, 6.06], [5.04, 14.02, 7.03], [1.99, 11.41, 6.55], [3.39, 12.57, 1.41], [6.87, 13.63, 13.51], [5.3, 4.4, 1.66], [7.58, 6.25, 13.08], [2.76, 7.75, 5.38], [13.72, 12.4, 3.88], [1.39, 7.45, 11.03]], "Se": [[9.85, 0.44, 8.66], [11.01, 14.52, 12.2], [3.69, 12.4, 4.68], [11.19, 2.68, 5.3], [1.65, 6.92, 13.58], [0.79, 2.28, 14.28], [9.33, 8.71, 10.9], [13.76, 6.24, 4.24], [9.05, 7.5, 7.19], [10.15, 3.41, 11.26], [0.95, 9.6, 4.51], [5.2, 6.44, 14.34], [7.3, 9.01, 0.17], [9.68, 9.19, 0.48], [8.03, 3.82, 8.16], [12.97, 5.24, 13.27], [3.31, 2.35, 6.77], [2.15, 10.11, 11.66], [6.55, 4.41, 11.51], [6.62, 9.84, 12.7], [14.48, 13.87, 10.3], [2.72, 13.67, 13.72], [11.77, 11.53, 5.46], [12.64, 14.64, 3.26], [1.65, 14.14, 2.54], [0.79, 4.68, 11.1], [8.58, 4.62, 0.29], [2.79, 5.12, 1.84], [12.0, 3.53, 1.86], [5.21, 11.59, 13.35], [7.79, 12.85, 11.19], [12.3, 12.02, 14.63], [6.1, 0.92, 8.98], [11.27, 11.64, 10.3], [13.0, 8.74, 12.4], [0.49, 2.61, 3.75], [7.85, 3.17, 3.68], [8.83, 12.95, 0.39], [9.82, 6.33, 10.93], [0.85, 7.1, 7.45], [6.03, 5.63, 4.85], [0.62, 10.4, 0.41], [0.28, 13.73, 5.91], [3.15, 12.97, 8.6], [9.68, 6.56, 3.3], [4.33, 2.27, 3.53], [6.61, 12.02, 7.26], [5.19, 2.5, 14.52], [3.65, 9.42, 7.19], [13.48, 2.0, 7.91], [3.96, 6.92, 10.58], [6.8, 11.7, 2.83]], "Te": [[13.38, 5.16, 9.72], [12.26, 9.59, 2.02], [7.85, 2.22, 14.37], [11.39, 6.22, 7.18], [10.81, 8.73, 4.24], [12.49, 0.53, 5.98], [5.91, 2.58, 5.54], [5.81, 13.96, 2.14], [5.04, 6.33, 7.15], [4.74, 0.27, 10.99], [14.52, 10.29, 8.55], [13.94, 7.23, 1.94], [3.59, 3.97, 8.69], [2.55, 1.97, 10.7], [14.35, 4.64, 7.17], [6.59, 7.7, 3.22], [11.18, 1.39, 14.31], [9.43, 11.91, 4.11], [8.64, 14.24, 5.3], [4.1, 8.87, 2.94]]}}, "density": {"method": "The volume that VASP's r²SCAN+rVV10 gave after the learned potential's quench.", "known_error": "It was about 4% under the measured density in 32 chalcogenide glasses and films.", "g_per_cm3": 5.32}, "thermal_conductivity": {"method": "Calculated by the harmonic theory of Allen and Feldman, in r²SCAN+rVV10 without spin, by our plane-wave PAW DFT code. That relaxed the cell's atoms again at its volume, to 0.003 eV/Å, and found its force constants by perturbation theory, at 300 eV and Γ. They were interpolated to 4×4×4 wavevectors. The long-ranged forces of the Born charges are left out in this cell, where the filled and empty levels at that k-point, which may be a defect's, lie within 0.5 eV, and the levels there are smeared by 0.05 eV. A mode's diffusivity sums its couplings to the others by the heat flux, and we gave that sum's delta function a Gaussian's standard deviation of 0.32 meV, which is four spacings of the lower half of the modes. The modes have Bose–Einstein statistics, and the structure is frozen at every temperature. Anharmonicity, the long free paths of sound waves, any electrons' heat and a film's interfaces are left out.", "known_error": "It usually reads low, and it failed its check on changes. For about 35 chalcogenide glasses and films at room temperature, it gave a median of about 0.75 of the measured value, and 0.6 to 1.15 for eight in ten. Most bulk selenides read about 0.7, as did Ge₂Sb₂Te₅, the best-measured film, while one laboratory's films and two Te-rich glasses mostly read high. It followed the changes among bulk Ge–Ga–Se glasses, but among like tellurides it did worse than assuming none. Other temperatures are unchecked, and many such glasses soften or crystallise below 600 K.", "at_300_k_w_per_m_k": 0.162, "along_x_y_and_z_at_300_k_w_per_m_k": [0.177, 0.17, 0.139], "by_temperature_w_per_m_k": {"100 K": 0.148, "150 K": 0.156, "200 K": 0.159, "250 K": 0.161, "300 K": 0.162, "400 K": 0.163, "500 K": 0.163, "600 K": 0.163}}, "run_times": ["r²SCAN+rVV10 relaxation, perturbation theory and Allen–Feldman sums in our DFT code (100 atoms): 1,135 s on 16 vCPUs (AMD EPYC)."]}